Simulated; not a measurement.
{"formula": "RhAsO4", "space_group": "I4_1md", "property": "spin–orbit splittings at the band edges", "method": {"name": "r²SCAN with spin–orbit coupling", "program": "dft", "known_error": "In our tests on 11 semiconductors with no atom heavier than tellurium, r²SCAN's split-off energies were typically 5% under the measured ones (in Carrier and Wei, arXiv:cond-mat/0403409), while its gaps are usually too narrow, and its spin splittings have had only one test against measurement (Sakano et al., arXiv:1205.3005)."}, "notes": ["The bands, and so the gap, were made self-consistent with spin–orbit coupling, with no atom moved.", "Coordinates of k are in the reciprocal axes of the conventional cell."], "caution": "The crystal's structure or ground state is in some doubt; see the notes after the results.", "structure": {"cell": {"a": 6.349, "c": 5.949}, "sites": [["Rh", "4a", 0, 0, 0], ["As", "4a", 0, 0, 0.4879], ["O", "8b", 0, 0.1876, 0.2619], ["O", "8b", 0, 0.1899, 0.7242]], "relaxed_in": "r²SCAN", "starting_structure": "a calculated one from the Materials Project"}, "values": {"r²SCAN_gap_without_the_coupling_eV": 0.25, "r²SCAN_gap_with_the_coupling_eV": 0.26, "valence_top_at": "near k = (0.02, 0, 0.65)", "conduction_bottom_at": "Γ", "valence_spin_splitting_meV": 2, "conduction_spin_splitting_meV": 0, "conduction_spin_splitting_coefficient_α_eV_Å": "under 0.05"}, "ground_state": {"method": "r²SCAN", "program": "dft", "energy_above_hull_meV_per_atom": 0, "magnetic_order": "none"}, "notes_on_the_results": {"notes": ["Without the coupling, neither edge is a threefold level that lies clear of the other bands, so no split-off energy is given.", "Spins at the valence edge: the band's two branches lie 1.8 meV apart. The edge is a valley away from the k-points at which time reversal makes them meet, so it has no linear coefficient. Of such points the band comes nearest to the edge at the zone-boundary point k = (0.5, 0.5, 0), 183 meV lower, near which its branches part by 2αk, with α of 0.68 eV Å along [1 1 0] and next to nothing across it.", "Spins at the conduction edge: the band's two branches lie within 1 meV of each other. Near Γ they have no splitting that is linear in k, or one with a coefficient under 0.05 eV Å. The fit gives about 0.032, which is too small to be resolved here.", "The remaining notes are on the crystal's structure and ground state.", "In r²SCAN, a gap as narrow as this crystal's is often half the real one, or less."]}, "run_times": {"this_property": ["r²SCAN+SOC single point with band energies (12 atoms, 5×5×5 k-mesh, with a search for the band edges over many further k-points): 16 s on 16 vCPUs (AMD EPYC)."]}}